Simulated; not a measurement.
{"formula": "Sr5(AsO4)3F", "space_group": "P6_3/m", "property": "effective masses", "method": {"name": "r²SCAN without spin–orbit coupling or phonons, as the bare bands' conductivity masses, averaged over each edge's carriers at 300 K", "program": "The DFT code and BoltzTraP2 26.3.1", "known_error": "We have no test on bands as narrow as its holes', whose masses depend strongly on the functional, and whose real carriers often hop as small polarons, while in our tests the electrons' masses of 12 semiconductors were 8% off HSE06's."}, "notes": ["A carrier's mass is the harmonic mean over directions.", "The distance to the next band is the least at one k-point, among the states within 0.1 eV of the edge.", "A density-of-states mass gives the effective density of states at 300 K, and can lie under the conductivity mass where a band isn't parabolic.", "Coordinates of k are in the reciprocal axes of the conventional cell.", "The remaining notes are on the crystal's structure and ground state.", "The gap in r²SCAN is typically 20 to 30% too narrow, by our tests."], "structure": {"cell": {"a": 10, "c": 7.423}, "sites": [["Sr", "4f", "1/3", "2/3", 0.0008], ["Sr", "6h", 0.0104, 0.25, 0.25], ["As", "6h", 0.3997, 0.3684, 0.25], ["O", "6h", 0.1624, 0.6776, 0.25], ["O", "6h", 0.5299, 0.1251, 0.25], ["O", "12i", 0.0914, 0.3433, 0.5675], ["F", "2a", 0, 0, 0.25]], "relaxed_in": "r²SCAN", "starting_structure": "a measured one from the Crystallography Open Database"}, "values": {"electron_mass_mₑ": 0.47, "electron_masses_by_direction_mₑ": {"in the ab plane": 0.46, "along c": 0.5}, "electron_density_of_states_mass_mₑ": 0.47, "effective_density_of_conduction_states_at_300_K_per_cm3": 8e+18, "conduction_bottom_at": "Γ", "distance_to_the_next_conduction_band_eV": 1.49, "hole_mass_mₑ": 14, "hole_masses_by_direction_mₑ": {"in the ab plane": 23, "along c": 7.6}, "hole_density_of_states_mass_mₑ": 12, "effective_density_of_valence_states_at_300_K_per_cm3": 1.1e+21, "valence_top_at": "near k = (0.2, 0.07, 0)", "distance_to_the_next_valence_band_eV": 0.0}, "ground_state": {"method": "r²SCAN", "program": "dft", "energy_above_hull_meV_per_atom": 0, "magnetic_order": "none"}, "run_times": {"this_property": ["r²SCAN single point with band energies, 5 runs (42 atoms, 3×3×3 k-mesh): from 15 s (bands at 20 k-points) to 70 s (bands at 320 k-points) on 16 vCPUs (AMD EPYC), summing to 3.7 min.", "r²SCAN single point with band energies (42 atoms, 3×3×3 k-mesh, bands at 1 k-point): 22 s on 4 vCPUs (AMD EPYC).", "BoltzTraP2, band interpolation and Boltzmann transport (42 atoms, 17 bands, 155 irreducible k-points): 5 s on 4 vCPUs (AMD EPYC).", "Together these used 61 vCPU-minutes."]}}